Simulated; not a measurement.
{"formula": "CdSnGeAsP", "space_group": "P1", "property": "electric field gradients and quadrupole couplings", "method": {"name": "r²SCAN", "program": "dft", "known_error": "In our tests on 74 crystals, 83 quadrupole couplings of various elements lay typically 10% from the measured ones, and within 25% four times in five, though small ones can be far off."}, "notes": ["The gradients are for atoms at rest. Vzz is the tensor's principal value of largest size. A coupling is the size of eQVzz/h, for the isotope's tabulated quadrupole moment Q (Stone, IAEA, INDC(NDS)-0833, 2021).", "Spin–orbit coupling is left out, which can move the gradients at and beside Sn. In our tests it moved some heavy elements' by next to nothing, and Bi's in Bi₂Se₃ by over half."], "caution": "Some of these results are doubtful; see the notes after them.", "structure": {"cell": {"a": 3.906, "b": 5.083, "c": 6.59, "alpha": 112.63, "beta": 90.16, "gamma": 91.12}, "sites": [["Cd", "1a", 0, 0, 0], ["Sn", "1a", 0.7587, 0.5155, 0.3243], ["Ge", "1a", 0.255, 0.2262, 0.7184], ["As", "1a", 0.2666, 0.8696, 0.3354], ["P", "1a", 0.7656, 0.5148, 0.7161]], "relaxed_in": "r²SCAN", "starting_structure": "a calculated one from the Alexandria database"}, "values": {"sites": {"Cd": {"Vzz_1e21_V_per_m2": 10.1, "asymmetry": 0.44}, "Sn": {"Vzz_1e21_V_per_m2": -15.2, "asymmetry": 0.22}, "Ge": {"Vzz_1e21_V_per_m2": -10.1, "asymmetry": 0.23, "isotope": "73Ge", "quadrupole_coupling_size_MHz": 48.0, "highest_NQR_line_MHz": 7.96}, "As": {"Vzz_1e21_V_per_m2": 6.35, "asymmetry": 0.76, "Vzz_axis": "at 40° to its shortest bond (to Ge)", "isotope": "75As", "quadrupole_coupling_size_MHz": 47.8, "highest_NQR_line_MHz": 26.1}, "P": {"Vzz_1e21_V_per_m2": -3.7, "asymmetry": 0.82}}}, "ground_state": {"method": "r²SCAN", "program": "dft", "energy_above_hull_meV_per_atom": 99, "magnetic_order": "none"}, "notes_on_the_results": {"notes": ["By Löwdin's projections, As's p orbital along the axis of Vzz holds 1.13 electrons, and the two across it 1.31 each on average. These counts move charge from anions to cations, so they compare only between sites with like neighbours, and to about 0.03 electron. In our tests an imbalance of under 0.2 electron followed the gradient poorly.", "At Cd, Sn, Ge and P, a coarser mesh of k-points may change the gradient by up to a quarter, or by 0.04 × 10²¹ V/m² where it is small.", "Where the asymmetry is near 1, Vzz's sign and axis say little.", "The remaining notes are on the crystal's structure and ground state.", "The ground state's bands, in r²SCAN, touch or overlap only slightly, and that functional can close a real gap."]}, "run_times": {"this_property": ["r²SCAN single point with electric field gradients, 2 runs (5 atoms): 29 s (1,584 k-points) and 54 s (3,630 k-points) on 16 vCPUs (AMD EPYC).", "r²SCAN single point (5 atoms, 756 k-points): 20 s on 16 vCPUs (AMD EPYC).", "Together these used 27 vCPU-minutes."]}}